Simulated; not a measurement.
{"formula": "CoInAl4", "space_group": "Pmma", "property": "relaxed structure and formation energy", "method": {"name": "r²SCAN", "program": "dft", "known_error": "On alloys and other crystals with few anions or none in our tests, it missed measured formation enthalpies by 0.05 eV per atom and volumes by 1.5% on average. Its competing phases and elements may have used any of our builds. Put on one zero, their energies agreed within 0.13 meV per atom in nine of ten, but about one magnetic run in fifty ended in another state."}, "notes": ["A learned potential took the relaxation's first steps, and DFT finished it. No distortion of lower symmetry was looked for, except any that an order of spins or orbitals brings, so the crystal may be unstable against one.", "The hull is built from a list of measured and predicted phases of these elements, in the same method. Most of those were relaxed by a learned potential and then loosely by DFT, which in a few left the potential's cell as it was.", "In our tests the cohesive energies of 22 transition metals missed by 0.4 eV per atom on average, and a compound carries its elements' errors in proportion.", "The states at the Fermi level are averaged over about 0.1 eV.", "A label such as Al1 counts that element's sites, in the structure's order.", "Our list of phases has no other structure of this formula, so none was compared.", "r²SCAN puts the magnetic metals Cr, Fe and Co too low in energy beside many of their compounds, so one that has been made can seem unstable, most of all where that element is among its competing phases. In our tests, the formation energies of CoSb, Co₂P, Zr₂Co, HfCo₂, FeGe, FeSi and Cr₃Si lay about 0.1 to 0.2 eV per atom above measured ones, but those of Pt's alloys with Cr or Fe (CrPt₃, FePt, FePt₃ and Fe₃Pt) lay about as far below."], "structure": {"cell": {"a": 7.814, "b": 3.844, "c": 6.545}, "sites": [["Co", "2e", 0.25, 0, 0.1988], ["In", "2e", 0.25, 0, 0.5919], ["Al", "2a", 0, 0, 0], ["Al", "2f", 0.25, 0.5, 0.9461], ["Al", "4j", 0.0643, 0.5, 0.301]], "relaxed_in": "r²SCAN", "before_relaxation": {"source": "a calculated one from the Alexandria database", "space_group": "Pmma", "cell": {"a": 7.873, "b": 3.803, "c": 6.741}, "sites": [["Co", "2e", 0.25, 0, 0.1931], ["In", "2e", 0.25, 0, 0.5843], ["Al", "2a", 0, 0, 0], ["Al", "2f", 0.25, 0.5, 0.9441], ["Al", "4j", 0.0602, 0.5, 0.3007]]}}, "values": {"formation_energy_eV_per_atom": -0.166, "energy_above_hull_meV_per_atom": 89, "cohesive_energy_eV_per_atom": 3.75, "band_gap_eV": 0.0, "states_at_fermi_level_per_eV_per_atom": 0.33, "unenhanced_sommerfeld_coefficient_mJ_per_K2_per_mol_of_atoms": 0.77, "density_g_per_cm3": 4.76, "volume_Å3_per_atom": 16.38, "magnetic_order": "none", "dimensions_of_bonding": 3, "is_polar": false, "nearest_neighbours_Å": {"Co–Al": 2.35, "Co–In": 2.57}, "neighbours": {"Co": "8 Al (2 at 2.35, 4 at 2.50 and 2 at 2.54 Å) and 1 In at 2.57 Å", "In": "1 Co at 2.57 Å and 12 Al at 3.01 to 3.31 Å", "Al1": "2 Co at 2.35 Å (180° apart), 8 Al (4 at 2.76 and 4 at 2.80 Å) and 2 In at 3.31 Å [cuboctahedron]", "Al2": "2 Co at 2.54 Å, 8 Al (2 at 2.74, 4 at 2.76 and 2 at 2.94 Å) and 2 In at 3.01 Å [distorted cuboctahedron]", "Al3": "2 Co at 2.50 Å, 6 Al at 2.74 to 2.94 Å and 4 In (2 at 3.07 and 2 at 3.20 Å)"}, "shortest_distances_of_other_pairs_Å": {"Co–Co": 3.84, "In–In": 3.84}, "lowest_mixture_of_other_formulas": [{"formula": "Co2Al9", "space_group": "P2_1/c", "share_of_atoms": 0.611, "formation_energy_eV_per_atom": -0.283, "structure_is_from": "the Materials Project"}, {"formula": "CoAl3", "space_group": "P6_3/mmc", "share_of_atoms": 0.222, "formation_energy_eV_per_atom": -0.366, "structure_is_by_analogy": true}, {"formula": "In", "share_of_atoms": 0.167}], "energy_above_that_mixture_meV_per_atom": 89}, "notes_on_the_results": {"notes": ["The formation energy is relative to ferromagnetic fcc Co (lower in r²SCAN than its usual form), tetragonal In and fcc Al.", "No lower state came from starting with parallel or opposed spins."]}, "run_times": {"relaxation_and_ground_state": ["The learned potential PET-OMat, first guess at the structure, which DFT may not use (12 atoms): 11 s on 4 vCPUs (AMD EPYC).", "r²SCAN single point, 7 runs (12 atoms): from 12 s (168 k-points, light settings) to 40 s (168 k-points, spin-polarised, light settings) on 4 vCPUs (Intel Xeon), summing to 2.7 min.", "r²SCAN single point, 5 runs: from 11 s (12 atoms, 480 k-points) to 18 s (24 atoms, 84 k-points, spin-polarised, light settings) on 16 vCPUs (Intel Xeon), summing to 64 s.", "r²SCAN relaxation, 2 runs (12 atoms): 5 s (480 k-points, 4 steps) and 8 s (200 k-points, 7 steps) on 16 vCPUs.", "r²SCAN single point with band energies (12 atoms, 240 k-points, bands at 204 k-points): 10 s on 16 vCPUs (Intel Xeon).", "Together these used 35 vCPU-minutes."]}}